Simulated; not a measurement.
{"formula": "Fe2Zn", "space_group": "I4_1/amd", "property": "Bader charges", "method": {"name": "r²SCAN, with Bader's analysis of the density", "program": "our DFT code", "known_error": "In our tests on over 100 crystals, our DFT code's and VASP's mean charges of an element differed by 0.01 e in the median, and by about 0.3 e at most, in perchlorates, where our DFT code's match a calculation with all the electrons."}, "notes": ["A Bader charge is not an oxidation state: in a salt it's usually smaller, and in an alloy it also counts how the atoms share the space.", "Our own script averages the atoms' charges, and gives any maximum of the density on a bond between two like atoms of a non-metal or metalloid to those atoms.", "Electrons between the atoms, as in an electride, count as an atom's unless the density has a maximum there.", "The remaining notes are on the crystal's structure and ground state.", "r²SCAN puts the magnetic metals Cr, Fe and Co too low in energy beside many of their compounds, so one that has been made can seem unstable, most of all where that element is among its competing phases.", "r²SCAN can give a metal moments that are too large, or that the real one lacks, and can choose the wrong order."], "structure": {"origin_choice": 2, "cell": {"a": 3.636, "c": 22.26}, "sites": [["Fe", "8e", 0, 0.25, 0.1236], ["Fe", "8e", 0, 0.25, 0.793], ["Zn", "8e", 0, 0.25, 0.292]], "relaxed_in": "r²SCAN", "starting_structure": "a calculated one from the Alexandria database"}, "values": {"mean_charges_e": {"Fe": 0.05, "Zn": -0.11}, "mean_basin_volumes_Å3": {"Fe": 12.2, "Zn": 12.5}}, "ground_state": {"method": "r²SCAN", "program": "our DFT code", "energy_above_hull_meV_per_atom": 22, "magnetic_order": "ferromagnetic"}, "run_times": {"this_property": ["Our DFT code, r²SCAN single point with Bader charges (12 atoms, 675 k-points, spin-polarised): 38 s on 16 vCPUs (Intel Xeon)."]}}